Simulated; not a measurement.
{"formula": "Na2Y2NpSe6", "space_group": "C2/m", "property": "refractive index and optical absorption", "method": {"name": "r²SCAN+rVV10 by independent particles, moved to HSE06's gap, without excitons, local fields, phonons or spin–orbit coupling", "program": "dft", "known_error": "We have no test on magnets, and in our tests on 54 other crystals with direct gaps over 1.2 eV, it missed the refractive index measured below the gap by 3% on average."}, "notes": ["In a magnet one shift for all transitions is crude, and those within an ion's own shell, which colour many such crystals, are missing. With Np, spin–orbit coupling could lower the edge by anything from almost nothing to about 1.2 eV, and no value from this spectrum is corrected for that. If p, d or f levels of Np form a band edge, spin–orbit coupling mixes them, which can brighten a weak or forbidden transition, though not one that parity forbids, and can shrink the spread between polarisations. r²SCAN+rVV10 misplaces the f levels of Np, so the transitions from or to them are unreliable.", "Spin–orbit coupling, which is left out, splits a partly filled f shell, and may change the gap and this spectrum markedly.", "The onsets share the error of HSE06's gap. We have no test on such magnets, and in our tests on four magnetic dioxides of actinides HSE06 missed the measured gap by 0.3 eV on average.", "The remaining notes are on the crystal's structure and ground state.", "A partly filled 5f shell has several states in r²SCAN, and a calculation can end in one that is up to 0.1 eV per atom above the lowest, with another gap and another ranking of the magnetic orders.", "The ground state's moments on neptunium are the spins alone, without the orbital moments that spin–orbit coupling brings. The real moments on neptunium, and their order, may be quite different, or they may vanish.", "r²SCAN puts the filled 5f levels of neptunium too high and the empty ones too low, so the real gap may be much wider than r²SCAN's.", "With spin–orbit coupling a gap in r²SCAN+rVV10 is usually too narrow, so it needn't be nearer the real one than the gap without.", "r²SCAN+rVV10 can choose the wrong magnetic order, or give one to a crystal that really has none."], "caution": "The crystal's structure or ground state is in some doubt; see the notes after the results.", "structure": {"cell": {"a": 7.133, "b": 12.327, "c": 7.25, "beta": 109.17}, "sites": [["Na", "4g", 0, 0.1684, 0], ["Y", "4h", 0, 0.3339, 0.5], ["Np", "2c", 0, 0, 0.5], ["Se", "4i", 0.2511, 0, 0.2694], ["Se", "8j", 0.2414, 0.1654, 0.7308]], "relaxed_in": "r²SCAN+rVV10", "starting_structure": "a calculated one from the Alexandria database"}, "values": {"refractive_index_at_long_wavelengths": 2.36, "electronic_permittivity": 5.56, "refractive_index_at_589_nm": 2.53, "refractive_index_at_589_nm_by_polarisation": {"perpendicular to the ab plane": 2.35, "along a": 2.61, "along b": 2.62}, "birefringence_at_long_wavelengths": 0.194, "birefringence_at_589_nm": 0.269, "abbe_number": null, "onset_of_direct_absorption_at_1_per_μm_eV": 2.62, "onset_above_band_gap_eV": 0.16, "onset_of_direct_absorption_at_10_per_μm_eV": 3.0, "direct_absorption_at_589_nm_per_μm": 0, "efficiency_of_an_ideal_solar_cell_0.5_μm_thick_by_direct_absorption_percent": 9.9}, "ground_state": {"method": "r²SCAN+rVV10", "program": "dft", "energy_above_hull_meV_per_atom": 35, "magnetic_order": "antiferromagnetic"}, "notes_on_the_results": {"notes": ["Every transition is moved up by 1.02 eV, which makes the least direct gap 2.51 eV, as in HSE06. The band gap in HSE06 is 2.46 eV, and without phonons nothing is absorbed between the two.", "The transition across r²SCAN+rVV10's least direct gap is forbidden or nearly so: its Kane energy 2|p|²/m is under 0.01 eV. The first transition at that point whose mean Kane energy is 1 eV or more lies 1.67 eV higher.", "Some polarisation reaches 1 per μm at 2.55 eV, and at 2.65 eV all of them do, a spread of 0.09 eV. The first polarisation lies along b and the last nearly perpendicular to the ab plane, 90° apart.", "Up to 10 eV, the mean ε₂, smoothed by 0.1 eV, has peaks of 7.1 at 4.9 eV and 8.0 at 7.3 eV.", "The mean index rises by 0.2115 from 656 to 486 nm, for an Abbe number of 7.2, which doesn't count, since the crystal absorbs at or near those wavelengths.", "Sunlight (AM1.5G) offers 6.7 mA/cm² above the band gap of 2.46 eV, of which a film 500 nm thick on a mirror, with no reflection at its front, absorbs 5.0 by direct transitions. With only the radiative loss of a perfect absorber with that gap, a film's efficiency would be 9.9%.", "The remaining notes are on the crystal's structure and ground state.", "The spins lie 7.1 Å or more apart and hardly couple, so they would be paramagnetic at all but the lowest temperatures.", "The ground state's band edges weren't searched for again with spin–orbit coupling, so its gap with that may be too wide."]}, "run_times": {"this_property": ["HSE06 single point with band energies (22 atoms, 12 k-points, bands at 6 k-points, spin-polarised): 17 min on 16 vCPUs (Intel Xeon).", "HSE06 single point with band energies (22 atoms, 12 k-points, bands at 6 k-points, spin-polarised): 8.7 min on 32 vCPUs (Intel Xeon).", "PBEsol+U single point, 2 runs (22 atoms, 4 k-points, spin-polarised): 38 to 67 s each on 4 vCPUs (AMD EPYC).", "PBEsol+U search for the lowest filling of the orbitals (22 atoms, 4 k-points, spin-polarised, light settings): 4.0 min on 4 vCPUs (AMD EPYC).", "r²SCAN+rVV10 single point with independent-particle optics, 2 runs (22 atoms, 80 k-points, spin-polarised): 3.3 min (1 k-point for the optics, 78 empty bands) and 2.8 h (152 empty bands, k·p interpolation between the k-points) on 16 vCPUs (Intel Xeon).", "Together these used 56 vCPU-hours."]}}